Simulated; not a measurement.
{"property": "core-level binding energies and their shifts (XPS)", "surface": "Si(110), with one H on each top Si atom", "species": "MoO2Cl2 (dichlorodioxomolybdenum), after a reaction on the surface. It has become Cl2HMoO2 (with H from the slab, bonded to the surface's Si). Within the slab 1 Si–H bond opened.", "structure_from": "r²SCAN+rVV10 in our DFT code relaxed it, after a search with a learned potential. That search was for the whole adsorbate and met this product on the way, so other products may lie lower, and the barrier to it wasn't calculated. In that functional it lies at -0.59 eV from the clean slab and the free adsorbate.", "series": ["Core levels of the products of the adsorption of compounds of Mo on Si(110), with one H on each top Si atom, changing the ligands", "Core levels of the products of the adsorption of MoO2Cl2 on H-ended Si, changing the face"], "slab": "The slab was cut from the bulk crystal, with 5 atomic layers and an H-capped back. The lowest layer and its H are held. Here its cell has 60 Si, 24 H, Mo, 2 O and 2 Cl in all, on 1.25 nm², which makes 0.80 of the added species per nm².", "definition": "A binding energy is the energy that takes one electron out of that atom's core shell, with the other electrons relaxed and the nuclei held, as in the main line of an X-ray photoelectron spectrum (XPS). It counts from the clean face's vacuum level, with the substrate's own lines held where they are on the clean face, as spectra are aligned in practice. A measured spectrum counts from the sample's Fermi level, and so lies several eV lower, so it's the distances between the lines here, the substrate's included, that compare with one. A shift is this line less the other, so that a positive one is a higher binding energy. Its initial-state part is the change in the depth of the shell's Kohn–Sham level without a hole, and its final-state part is the rest, which is negative where the hole is better screened. Satellites, multiplets and vibrations are left out.", "method": "Plane-wave PAW DFT in VASP 6.6.1, in r²SCAN, HSE06 and PBEsol, all on that one structure, with a cutoff of 450 eV, real-space projectors, Gaussian smearing of 0.05 eV, a shifted 2×2 mesh, and the Coulomb kernel cut off across the vacuum. The PAW files are Si_GW, H, Mo_sv, O and Cl_GW. Each energy is the difference of two self-consistent total energies, with and without the hole (ΔSCF). The hole is spherical and has no spin, and the rest of the core is frozen. The runs have no spin. The electron leaves the slab. Our own classical correction turns the thin slab, with a hole in every cell, into a thick solid with one hole. It treats the hole as a charge in a layered dielectric (after Komsa and Pasquarello, Phys. Rev. Lett. 110, 095505, 2013), whose permittivity is the slab's own answer to a field in r²SCAN. With a hole the bands' fillings are held, with few or no empty bands, so VASP's warnings of too few bands and of their order are expected. The energy is minimised until a step gains under 3 meV, or for at most 16 steps (twice, if those still gain over 30), in PBEsol from the ground state's orbitals, and then in each other functional from the last one's. That aims at the state which grows out of the ground state, though where the hole pulls an empty level down, electrons can drift into it. HSE06 took one point of that mesh, plus r²SCAN's change from there to the whole mesh. Charges are Bader's, from critic2, and count the hole's own. They're only a rough guide to a shift, since a hole makes its atom's basin swell, and the border between two atoms of one element moves easily. So a species' gain of Bader electrons overstates what the hole draws from the slab, most of all where its atom is bonded to the surface. A bond here is a distance within about 0.4 Å of the sum of two covalent radii.", "scale": "", "known_errors": "Our lab check was on bare and ended faces of Si, Ge, diamond and SiC, small organic molecules on Si and Ge, and bare III–V faces. r²SCAN missed 31 measured shifts between two lines of one element in one sample by 0.12 eV on average, or 25% of their mean size (HSE06 by 0.12 eV and PBEsol by 0.14 eV), and by 0.6 at most, and had the right sign in 24 of the 25 of 0.2 eV or more. It missed 6 distances between lines of unlike elements by 0.17 eV on average, or 0.06% (HSE06 by 0.16 eV and PBEsol by 0.24 eV), and by 0.3 at most. In a change of those from one species or surface to another it missed by 0.23 eV, or 25% of the changes' mean size. That met our own marks. It had no case like this one, with such a species on this sort of substrate, so these values' errors may be larger. A transition metal's own line in a compound is less sure: r²SCAN missed 6 measured shifts of Ti, Cr, Fe and Co between gases by 0.45 eV on average, or 18% (HSE06 by 0.30 eV). The scale of Mo is set in a metallic crystal, and carries over to other materials less well. On such scales r²SCAN's binding energies of gases were off from measurements by -0.1 to +0.1 eV for Sn, -1.2 to -0.3 eV for Ti, -1.1 to -0.3 eV for Cr, +0.3 to +0.4 eV for Fe and +0.2 to +0.9 eV for Co (at most 0.3%), and no other element was tested. A distance between such a line and another element's has that error too, and shifts between like compounds should be surer. On the molecules by which we chose the PAW files, r²SCAN's shifts differed on average from those of all-electron PySCF, whose whole core relaxes, by 0.17 eV for Mo (3%; 4 molecules; 0.04 eV in the final-state part alone), 0.03 eV for O (2%; 8 molecules; 0.05 eV in the final-state part alone), 0.09 eV for Cl (3%; 7 molecules; 0.03 eV in the final-state part alone) and 0.18 eV for Si (7%; 6 molecules; 0.11 eV in the final-state part alone). In tests on a few insulators and semiconductors, a line moved by 0.03 eV on average and 0.16 at most with the holes twice as far apart, at the same coverage (21 holes, in PBEsol); by 0.03 eV on average and 0.10 at most with a thicker slab (9 holes, in PBEsol); by 0.01 eV on average and 0.08 at most with a finer k-mesh (15 holes, in PBEsol); by 0.03 eV on average and 0.13 at most with a cutoff of 600 eV and exact projectors (9 holes, in r²SCAN). No shift of a surface species from a free molecule was checked against measurements, and such a one also has the error of the face's vacuum level. The lines are for this coverage, and include the field of the species in the other cells. In three PBEsol tests outside metals, a quarter of the coverage moved a line by 0.14 to 0.37 eV, or 14 to 27% of the species' change to the vacuum level. A line also depends on its structure: bonds 0.02 Å shorter moved one molecule's Hf 4f by 0.22 eV.", "substrate": {"about": "Its own lines are of a hole on one atom near the clean slab's middle, which is only 4 Å under its outermost atoms, moved by their initial-state shifts to the mean of that element's atoms there.", "binding_energy_eV": {"Si 2p3/2": {"r²SCAN": 103.88, "HSE06": 103.96, "PBEsol": 104.03}}, "electronic_permittivity_in_the_slab's_middle_in_r²SCAN": 10.8, "change_of_the_vacuum_level_from_the_clean_face's_in_r²SCAN_eV": 0.66}, "lines": [{"line": "Mo 3d5/2", "atom": "Mo1", "which_is": "Mo in Cl2HMoO2, bonded to 2 O, H and 2 Cl", "atoms_like_it_with_itself": 1, "bond_lengths_ang": {"O": [1.66, 1.86], "H": [1.69], "Cl": [2.29, 2.3]}, "height_over_the_clean_face's_outermost_heavy_atom_ang": 3.1, "doubt": "Its energy was slow to settle, probably as electrons drifted into a level that the hole pulls down. So every functional's value may include some or all of that transfer, and a measured line may be split, or lie higher. ", "binding_energy_eV": {"r²SCAN": 235.66, "HSE06": 236.34, "PBEsol": 235.34}, "shifts": [{"from": "free MoO2Cl2's Mo bonded to 2 O and 2 Cl", "eV": {"r²SCAN": -3.95, "HSE06": -3.93, "PBEsol": -3.8}, "initial-state_part_in_r²SCAN_eV": -0.64, "final-state_part_in_r²SCAN_eV": -3.31}], "in_r²SCAN": {"bader_charge_without_and_with_the_hole_e": [2.32, 1.89], "species'_gain_of_bader_electrons_with_the_hole": 0.72, "correction_for_the_hole's_images_already_included_eV": 2.44}}, {"line": "O 1s", "atom": "O2", "which_is": "O in Cl2HMoO2, bonded to Mo, and to Si of the surface", "atoms_like_it_with_itself": 1, "bond_lengths_ang": {"Mo": [1.86], "surface Si": [1.67]}, "height_over_the_clean_face's_outermost_heavy_atom_ang": 1.3, "rerun": "So r²SCAN and HSE06 were run again from r²SCAN's own ground state, which stops sooner, with less of that transfer, and those are the values here. Where a transfer is real, the first value may be the better one. PBEsol's correction for the images takes the new dipole too. At first r²SCAN gave 535.92 eV.", "doubt": "Its energy was slow to settle, probably as electrons drifted into a level that the hole pulls down. So every functional's value may include some or all of that transfer, and a measured line may be split, or lie higher. ", "binding_energy_eV": {"r²SCAN": 536.12, "HSE06": 536.11, "PBEsol": 536.15}, "shifts": [{"from": "free MoO2Cl2's O bonded to Mo", "eV": {"r²SCAN": -2.28, "HSE06": -2.33, "PBEsol": -2.32}, "initial-state_part_in_r²SCAN_eV": -0.61, "final-state_part_in_r²SCAN_eV": -1.67}], "in_r²SCAN": {"bader_charge_without_and_with_the_hole_e": [-1.29, -0.83], "species'_gain_of_bader_electrons_with_the_hole": 0.2, "correction_for_the_hole's_images_already_included_eV": 2.73}}, {"line": "Cl 2p3/2", "atom": "Cl3", "which_is": "Cl in Cl2HMoO2, bonded to Mo", "atoms_like_it_with_itself": 2, "bond_lengths_ang": {"Mo": [2.29]}, "height_over_the_clean_face's_outermost_heavy_atom_ang": 5.1, "doubt": "Its energy was slow to settle, probably as electrons drifted into a level that the hole pulls down. So every functional's value may include some or all of that transfer, and a measured line may be split, or lie higher. The hole draws much of an electron from the slab, although it lies over 4 Å above the surface. That state may be weak in a spectrum, whose main line would then lie higher.", "binding_energy_eV": {"r²SCAN": 203.22, "HSE06": 203.37, "PBEsol": 203.29}, "shifts": [{"from": "free MoO2Cl2's Cl bonded to Mo", "eV": {"r²SCAN": -3.33, "HSE06": -3.22, "PBEsol": -3.28}, "initial-state_part_in_r²SCAN_eV": -1.25, "final-state_part_in_r²SCAN_eV": -2.08}], "in_r²SCAN": {"bader_charge_without_and_with_the_hole_e": [-0.47, 0.11], "species'_gain_of_bader_electrons_with_the_hole": 0.46, "range_of_the_like_atoms'_initial-state_shifts_from_this_one_eV": [0.0, 0.06], "correction_for_the_hole's_images_already_included_eV": 2.92}}, {"line": "O 1s", "atom": "O4", "which_is": "O in Cl2HMoO2, bonded to Mo", "atoms_like_it_with_itself": 1, "bond_lengths_ang": {"Mo": [1.66]}, "height_over_the_clean_face's_outermost_heavy_atom_ang": 3.3, "doubt": "Its energy was slow to settle, probably as electrons drifted into a level that the hole pulls down. So every functional's value may include some or all of that transfer, and a measured line may be split, or lie higher. ", "binding_energy_eV": {"r²SCAN": 535.86, "HSE06": 535.99, "PBEsol": 535.92}, "shifts": [{"from": "free MoO2Cl2's O bonded to Mo", "eV": {"r²SCAN": -2.53, "HSE06": -2.45, "PBEsol": -2.54}, "initial-state_part_in_r²SCAN_eV": -0.35, "final-state_part_in_r²SCAN_eV": -2.18}], "in_r²SCAN": {"bader_charge_without_and_with_the_hole_e": [-0.74, -0.51], "species'_gain_of_bader_electrons_with_the_hole": 0.43, "correction_for_the_hole's_images_already_included_eV": 2.71}}, {"line": "Si 2p3/2", "atom": "Si5", "which_is": "surface Si bonded to 3 Si, and to O of the species", "atoms_like_it_with_itself": 1, "bond_lengths_ang": {"Si": [2.35, 2.35, 2.35], "species O": [1.67]}, "height_over_the_clean_face's_outermost_heavy_atom_ang": 0.0, "binding_energy_eV": {"r²SCAN": 104.83, "HSE06": 104.91, "PBEsol": 104.87}, "shifts": [{"from": "the substrate's own line", "eV": {"r²SCAN": 0.95, "HSE06": 0.96, "PBEsol": 0.84}, "initial-state_part_in_r²SCAN_eV": 0.62, "final-state_part_in_r²SCAN_eV": 0.33}], "in_r²SCAN": {"bader_charge_without_and_with_the_hole_e": [0.62, -0.35], "correction_for_the_hole's_images_already_included_eV": 2.44}}], "agreement_of_the_functionals": {"shifts_whose_sign_they_agree_on": 5, "shifts_whose_sign_they_disagree_on": 0, "their_mean_span": "0.10 eV, or 4% of the shifts' mean size"}, "clean_face's_top_atoms'_binding_energies_in_r²SCAN_eV": ["Si bonded to H and 3 Si, 0.0 Å deep: 104.13", "Si bonded to 4 Si, 1.9 Å deep: 103.92"], "structure": {"about": "In Å, with z along the outward normal. The atoms with lines are numbered, and the rest of the species and the slab's nearest atoms follow.", "cell_ang": [[11.531, 0.0, 0.0], [0.0, 10.872, 0.0], [0.0, 0.0, 24.0]], "atoms": ["Mo1 0.00 0.00 0.00", "O2 -0.25 -0.22 -1.83", "Cl3 0.96 -0.74 1.94", "O4 0.10 1.65 0.17", "Si5 -0.17 -1.21 -3.18", "H 1.52 -0.57 -0.46", "Cl -2.00 -1.03 0.50", "Si -0.16 0.19 -5.07", "Si 1.77 -2.53 -3.12", "Si -2.10 -2.55 -3.14", "H 3.70 -0.30 -1.92", "H 1.82 2.01 -1.94", "H -2.12 2.02 -1.91", "H 1.74 -3.40 -1.90", "H -2.07 -3.43 -1.93", "H -4.00 -0.30 -1.92", "Si 3.69 -1.18 -3.13"]}, "run_times": ["the ground state of a slab in VASP, in PBEsol and then r²SCAN, with its answer to a field (89 atoms): 735 s on 16 vCPUs (AMD EPYC).", "the ground state of a slab in VASP, in PBEsol and then r²SCAN and then HSE06 (89 atoms): 516 s on 16 vCPUs (Intel Xeon).", "a core hole of a slab in VASP, in PBEsol and then r²SCAN, 5 runs (89 atoms): 337 to 575 s each on 16 vCPUs (AMD EPYC).", "a core hole of a slab in VASP, in PBEsol and then r²SCAN and then HSE06, 5 runs (89 atoms): 373 to 628 s each on 16 vCPUs (AMD EPYC, Intel Xeon).", "a core hole of a slab in VASP, in r²SCAN, 4 runs (89 atoms): 358 to 616 s each on 16 vCPUs (AMD EPYC, Intel Xeon).", "a core hole of a slab in VASP, in r²SCAN and then HSE06, 4 runs (89 atoms): 404 to 559 s each on 16 vCPUs (AMD EPYC, Intel Xeon)."]}